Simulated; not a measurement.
{"formula": "Bi3IrS6", "space_group": "P2_1/m", "property": "refractive index and optical absorption", "method": {"name": "r²SCAN+rVV10 by independent particles, moved to HSE06's gap, without excitons, local fields, phonons or spin–orbit coupling", "program": "dft", "known_error": "In our tests on 54 crystals with direct gaps over 1.2 eV, it missed the refractive index measured below the gap by 3% on average, while Abbe numbers were about a quarter too high, and absorption near the edge was often only half the measured."}, "notes": ["Local fields would lower the index and the absorption most for light polarised perpendicular to its layers. In our tests on four layered semiconductors, that index less the one within the layers was 0.2 to 0.6 too high, so a large birefringence may be half the real one, and a small one many times too small or of the wrong sign. If p, d or f levels of Bi and Ir form a band edge, spin–orbit coupling mixes them, which can brighten a weak or forbidden transition, though not one that parity forbids, and can shrink the spread between polarisations.", "The onsets share the error of HSE06's gap. In our tests on nine compounds of Pd, Pt or Ir without moments, none an oxide, fluoride or chloride, HSE06 missed the measured gap by 0.3 eV on average, either way.", "Coordinates of k are in the reciprocal axes of the conventional cell.", "The remaining notes are on the crystal's structure and ground state.", "Without spin–orbit coupling, the gap in r²SCAN+rVV10 of a compound of Pb, Bi or Po can be far wider than the real one, as it is in PbTe and Bi₂Te₃.", "With spin–orbit coupling a gap in r²SCAN+rVV10 is usually too narrow, so it needn't be nearer the real one than the gap without."], "caution": "Some of these results are doubtful; see the notes after them.", "structure": {"cell": {"a": 9.532, "b": 3.801, "c": 13.475, "beta": 102.22}, "sites": [["Bi", "2e", 0.1186, 0.25, 0.1289], ["Bi", "2e", 0.3535, 0.25, 0.8883], ["Bi", "2e", 0.6385, 0.25, 0.4267], ["Ir", "2e", 0.0184, 0.25, 0.6138], ["S", "2e", 0.1158, 0.25, 0.4683], ["S", "2e", 0.4403, 0.25, 0.0931], ["S", "2e", 0.486, 0.25, 0.6886], ["S", "2e", 0.8448, 0.25, 0.0459], ["S", "2e", 0.8367, 0.25, 0.3177], ["S", "2e", 0.8725, 0.25, 0.7346]], "relaxed_in": "r²SCAN+rVV10", "starting_structure": "a calculated one from the Alexandria database"}, "values": {"refractive_index_at_long_wavelengths": 3.38, "electronic_permittivity": 11.4, "refractive_index_at_589_nm": 3.79, "refractive_index_at_589_nm_by_polarisation": {"at 24° from a": 3.51, "at 11° from c": 3.81, "along b": 4.04}, "birefringence_at_long_wavelengths": 0.233, "birefringence_at_589_nm": 0.535, "abbe_number": null, "onset_of_direct_absorption_at_1_per_μm_eV": 1.65, "onset_above_band_gap_eV": 0.26, "onset_of_direct_absorption_at_10_per_μm_eV": 1.86, "direct_absorption_at_589_nm_per_μm": 11, "efficiency_of_an_ideal_solar_cell_0.5_μm_thick_by_direct_absorption_percent": 24.0}, "ground_state": {"method": "r²SCAN+rVV10", "program": "dft", "energy_above_hull_meV_per_atom": 79, "magnetic_order": "none"}, "notes_on_the_results": {"notes": ["Every transition is moved up by 0.49 eV, which makes the least direct gap 1.63 eV, as in HSE06. The band gap in HSE06 is 1.39 eV, and without phonons nothing is absorbed between the two.", "The transition across r²SCAN+rVV10's least direct gap, at a point near k = (0.37, 0.02, −0.29), is weak: its Kane energy 2|p|²/m is 0.34 eV, as a mean over polarisations. The first transition at that point whose mean Kane energy is 1 eV or more lies 0.28 eV higher.", "Some polarisation reaches 1 per μm at 1.63 eV, and at 1.75 eV all of them do, a spread of 0.13 eV. The first polarisation lies nearly perpendicular to the bc plane and the last along b, 90° apart.", "Up to 9 eV, the mean ε₂, smoothed by 0.1 eV, has a peak of 17 at 4.0 eV.", "Light of 589 nm lies above the direct gap, so the index there is the real part of a complex one, which we haven't tested and which can change fast with the wavelength. The mean index rises by 0.3123 from 656 to 486 nm, for an Abbe number of 8.9, which doesn't count, since the crystal absorbs at or near those wavelengths.", "Sunlight (AM1.5G) offers 33.4 mA/cm² above the band gap of 1.39 eV, of which a film 500 nm thick on a mirror, with no reflection at its front, absorbs 24.1 by direct transitions. With only the radiative loss of a perfect absorber with that gap, a film's efficiency would be 24.0%.", "Spin–orbit coupling, which is left out, narrows the least direct gap by 0.43 eV, and may move the onsets by as much. A solar cell's efficiency could be far from this one."]}, "run_times": {"this_property": ["HSE06 single point with band energies (20 atoms, 30 k-points, bands at 10 k-points): 40 s on 32 vCPUs (AMD EPYC).", "HSE06 single point (20 atoms, 30 k-points): 21 s on 32 vCPUs (AMD EPYC).", "r²SCAN+rVV10 single point with independent-particle optics (20 atoms, 72 k-points, 196 bands, k·p interpolation between the k-points): 40 s on 16 vCPUs (AMD EPYC).", "r²SCAN+rVV10 single point with independent-particle optics (20 atoms, 72 k-points, 1 k-point for the optics, 40 empty bands): 24 s on 16 vCPUs (AMD EPYC).", "Together these used 50 vCPU-minutes."]}}